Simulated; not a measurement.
{"formula": "Y4ZrRh3", "space_group": "I4/mcm", "property": "orbital make-up of the electronic states", "method": {"name": "r²SCAN, with Löwdin's projections of the states", "program": "our DFT code", "known_error": "In our tests on 61 crystals, our DFT code and VASP agreed within 0.05 eV on a centre and 1 point on a share nine times in ten, but another choice of orbitals often changes a share by 10 to 60% of itself, and typically moves a centre by 0.1 eV, or by 0.3 for an early metal's d and 0.7 for a metal's p."}, "notes": ["Our DFT code projects the states on free atoms' orbitals, made orthogonal by Löwdin's method, and our own script averages over energy, so counts and shares are approximate.", "A shell's centre is the mean energy of the middle 80% of its filled states, over all its element's atoms, and its marks are the means around their 10% and 90% points. Its count includes its share of the bonds, so a formally empty shell has one too.", "Energies are from the Fermi level, and states are counted down to −12 eV, or −17 for Y 4d and Zr 4d. A shell may have gaps between its marks, so its centre is a mean and needn't be a level. Weight in a distant band can pull a mark far out, and the centre too.", "Densities of states are of both spins, and are converged to about 5%, except beside narrow peaks and in dips. Those at the Fermi level are averaged over about 0.1 eV, so beside a steep edge they take in its tail.", "The rest of the states lies in shells that aren't named, such as most elements' outer s, or in no orbital, as between the atoms. Most metals' empty p shells aren't projected on, so their neighbours' counts and shares take in part of that weight.", "The d shell of Y is wide enough to take in part of the neighbours' states, so its weight in the filled states and at the Fermi level can be too high."], "caution": "The crystal's structure or ground state is in some doubt; see the notes after the results.", "structure": {"cell": {"a": 10.911, "c": 6.031}, "sites": [["Y", "16k", 0.0818, 0.2122, 0], ["Zr", "4b", 0, 0.5, 0.25], ["Rh", "4a", 0, 0, 0.25], ["Rh", "8h", 0.1476, 0.6476, 0]], "relaxed_in": "r²SCAN", "starting_structure": "a calculated one from the Alexandria database"}, "values": {"filled_shells": {"Y 4d": {"electrons_per_atom": 2.0, "centre_eV": -2.24, "lower_mark_eV": -3.7, "upper_mark_eV": -0.3}, "Zr 4d": {"electrons_per_atom": 3.0, "centre_eV": -2.2, "lower_mark_eV": -3.6, "upper_mark_eV": -0.3}, "Rh 4d": {"electrons_per_atom": 8.4, "centre_eV": -2.73, "lower_mark_eV": -3.6, "upper_mark_eV": -1.8}}, "states_at_the_fermi_level_per_eV_per_atom": 0.87, "mean_states_per_eV_per_atom_in_ranges_from_the_fermi_level": {"−1.5 to 0 eV": 0.56, "−0.3 to 0 eV": 0.7, "0 to 0.3 eV": 1.25, "0 to 1.5 eV": 1.14}, "shares_at_the_fermi_level_percent": {"Y 4d": 53, "Zr 4d": 18, "Rh 4d": 14, "the rest": 14}, "states_at_the_fermi_level_per_eV_per_atom_of_its_element": {"Y 4d": 0.93, "Zr 4d": 1.27, "Rh 4d": 0.33}}, "ground_state": {"method": "r²SCAN", "program": "our DFT code", "energy_above_hull_meV_per_atom": 51, "magnetic_order": "ferromagnetic", "kind_of_order_is_decided_in_this_method": false}, "notes_on_the_results": {"notes": ["Within 1.5 eV of the Fermi level the density of states, per eV and atom and averaged over about 0.1 eV, is highest (1.39) at +1.15 eV. Within 1.5 eV of the Fermi level it is lowest (0.40) at −0.60 eV.", "The remaining notes are on the crystal's structure and ground state.", "The magnetic order is undecided, since the lowest states are too close to rank with confidence. DFT often gives a metal weak moments that the real one lacks, so this one's may not be real."]}, "run_times": {"this_property": ["Our DFT code, r²SCAN single point with density of states, 2 runs (16 atoms, 13×13×13 k-mesh for the density of states, spin-polarised): 3.4 min (10×10×10 k-mesh) and 4.3 min (7×7×7 k-mesh) on 16 vCPUs."]}}